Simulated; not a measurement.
{"formula": "Pr3UO6Cl3", "space_group": "P6_3/m", "property": "lattice thermal conductivity", "of": {"temperature_K": 300}, "method": {"name": "the phonons' Boltzmann equation with three-phonon, four-phonon and isotope scattering, and wave-like tunnelling between branches, on forces from r²SCAN", "program": "Our DFT code, phono3py 4.13 and FourPhonon 1.3, with our own scripts for the force constants", "known_error": "In our test of r²SCAN near 300 K on 44 crystals that are bonded in three dimensions, it lay typically 13% above single crystals' measured values and 50% above polycrystals', and one in ten was off by a factor of 2."}, "notes": ["The crystal is taken as perfectly ordered, and any mixing of its elements on one kind of site, as in a solid solution, would usually lower the conductivity, and greatly if their masses differ widely.", "The conductivity is a mean over directions, for the perfect lattice as it is at 0 K, whether or not that survives to this temperature.", "The force constants were fitted to the forces in 54 randomly displaced supercells, with Born charges found by perturbation theory in our DFT code with r²SCAN.", "The strongest bonds set the cubic forces' share, which says little of a loosely held atom.", "The carriers' medians are weighted by the heat that each mode carries, and that of the free path needn't be the product of the other two. These medians follow whichever modes still carry the heat, so more scattering can raise them.", "The carriers' speed along a direction is only its part that way, and the figures that name no direction are of the mean.", "Branches are counted from the lowest at each wavevector.", "The phonons' mesh has 225 wavevectors, and a listed mode's share of the heat is that of all its equivalent wavevectors together. The modes nearest Γ also stand for the longer waves that the mesh misses, so their shares, and those of the lowest frequencies, depend on the mesh.", "Tunnelling between branches is in the conductivity, and is left out of the shares of the heat and of the medians.", "The 4f levels of Pr, which scatter phonons and hold heat in a real crystal, are left out.", "Wavevectors q are in the reciprocal axes of the conventional cell.", "The vibrations are calculated without spin–orbit coupling, which can shift them with such heavy atoms.", "Our tests of these vibrations against measurement had no crystal with a partly filled 4f shell in the core.", "The remaining notes are on the crystal's structure and ground state.", "Pr is calculated as trivalent, with its 4f electrons held in the core, so their moment and levels are left out. Its PAW file is pslibrary's, regenerated with an added f projector that was set by agreement with VASP.", "Pr's filled 4f level can really lie above the anions' bands, and narrow the gap greatly.", "Where empty 5f levels set the gap, that in r²SCAN can be far narrower than a hybrid functional's, and we haven't tested it against measurement.", "With spin–orbit coupling a gap in r²SCAN is usually too narrow, so it needn't be nearer the real one than the gap without.", "The ground state's values with spin–orbit coupling are our DFT code's without it, plus the changes that VASP finds in r²SCAN, since our DFT code can't add it with our PAW files that hold 4f electrons in the core."], "caution": "The crystal's structure or ground state is in some doubt; see the notes after the results.", "structure": {"cell": {"a": 9.475, "c": 5.587}, "sites": [["Pr", "6h", 0.4042, 0.0908, 0.25], ["U", "2c", "1/3", "2/3", 0.25], ["O", "12i", 0.1521, 0.517, 0.0074], ["Cl", "6h", 0.0581, 0.8099, 0.25]], "relaxed_in": "r²SCAN", "starting_structure": "a calculated one from the Materials Project"}, "values": {"conductivity_W_per_m_K": 1.7, "conductivity_by_axis_W_per_m_K": {"a": 1.2, "b": 1.2, "c": 2.8}, "isotopically_pure_conductivity_W_per_m_K": 1.7, "conductivity_in_100_nm_grains_W_per_m_K": 1.4, "conductivity_by_axis_within_one_100_nm_grain_W_per_m_K": {"a": 0.95, "b": 0.95, "c": 2.3}, "frequency_below_which_heat_is_carried_in_100_nm_grains_cm-1": {"50%": 55, "90%": 410}, "percent_of_heat_by_the_lowest_three_branches_in_100_nm_grains": 53, "lattice_thermal_diffusivity_mm2_per_s": 0.8, "isochoric_heat_capacity_MJ_per_m3_K": 2.12, "heat_carriers": {"median_free_path_nm": 17, "median_speed_km_per_s": 2.3, "median_lifetime_ps": 6.0, "percent_of_heat_capacity_that_carries_half_the_heat": 0.6}, "heat_carriers_along_the_best_direction": {"median_speed_km_per_s": 1.9, "median_lifetime_ps": 5.2, "percent_of_heat_capacity_that_carries_half_the_heat": 0.76}, "heat_carriers_along_the_worst_direction": {"median_speed_km_per_s": 1.9, "median_lifetime_ps": 7.6, "percent_of_heat_capacity_that_carries_half_the_heat": 0.19}, "frequency_below_which_heat_is_carried_cm-1": {"50%": 46, "90%": 349}, "percent_of_heat_by_frequency_cm-1": {"0 to 50": 58, "50 to 100": 17, "100 to 150": 6, "150 to 200": 3, "200 to 250": 4, "250 to 300": 1, "300 to 350": 2, "350 to 400": 2, "400 to 450": 3, "450 to 500": 2, "over 500": 3}, "percent_of_heat_by_branch": {"1": 18, "2": 24, "3": 21, "4": 1, "5": 6, "6": 2, "7 to 78": 28}, "modes_that_carry_the_most_heat": [{"branch": 3, "at": "q = (0, 0, 1/9)", "equivalent_wavevectors": 2, "frequency_cm-1": 36, "speed_km_per_s": 5.3, "lifetime_ps": 28, "percent_of_heat": 7.9}, {"branch": 2, "at": "q = (1/5, 0, 1/9)", "equivalent_wavevectors": 12, "frequency_cm-1": 30, "speed_km_per_s": 2.7, "lifetime_ps": 16, "percent_of_heat": 6.6}, {"branch": 3, "at": "q = (1/5, 0, 1/9)", "equivalent_wavevectors": 12, "frequency_cm-1": 48, "speed_km_per_s": 4.1, "lifetime_ps": 6.0, "percent_of_heat": 5.9}, {"branch": 2, "at": "q = (1/5, 0, 0)", "equivalent_wavevectors": 6, "frequency_cm-1": 21, "speed_km_per_s": 2.5, "lifetime_ps": 27, "percent_of_heat": 5.9}, {"branch": 3, "at": "q = (1/5, 0, 0)", "equivalent_wavevectors": 6, "frequency_cm-1": 37, "speed_km_per_s": 4.1, "lifetime_ps": 8.5, "percent_of_heat": 5.2}, {"branch": 1, "at": "q = (1/5, 0, 0)", "equivalent_wavevectors": 6, "frequency_cm-1": 20, "speed_km_per_s": 2.3, "lifetime_ps": 24, "percent_of_heat": 4.7}, {"branch": 1, "at": "q = (1/5, 0, 1/9)", "equivalent_wavevectors": 12, "frequency_cm-1": 26, "speed_km_per_s": 2.3, "lifetime_ps": 14, "percent_of_heat": 4.2}, {"branch": 5, "at": "q = (1/5, 0, 2/9)", "equivalent_wavevectors": 12, "frequency_cm-1": 73, "speed_km_per_s": 3.4, "lifetime_ps": 5.2, "percent_of_heat": 2.8}], "heat_capacity_weighted_anharmonic_linewidth_percent_of_frequency": 3.1, "cubic_forces_at_classical_thermal_displacements_percent_of_harmonic": 14, "four_phonon_percent_of_heat_carrying_phonons_scattering": 7, "tunnelling_percent_of_conductivity": 20}, "ground_state": {"method": "r²SCAN", "program": "our DFT code", "energy_above_hull_meV_per_atom": 0, "magnetic_order_without_4f_moments": "none"}, "notes_on_the_results": {"notes": ["The conductivity would be 6% higher without four-phonon scattering, and unchanged in the relaxation-time approximation.", "Our own correction for the longest sound waves, which phono3py's mesh samples poorly, gives 14% of the conductivity.", "The grains' walls are taken to scatter every phonon. The conductivity in grains includes 0.34 W/(m K) of tunnelling, which was calculated again with the walls' scattering added to the modes' widths. The values by axis within one grain include tunnelling.", "Tunnelling isn't calculated again for the mean values without four-phonon scattering and with one isotope of each element, but is held at 0.34 W/(m K).", "By the fitted force constants, the lowest optical mode at Γ is 74 cm⁻¹, moving the atoms mostly perpendicular to c, with 46% of its kinetic energy on U and 46% on Pr; and the lowest mode of the waves that double the cell, at M, is 39 cm⁻¹, moving the atoms mostly perpendicular to c, with 48% of its kinetic energy on Pr and 38% on U. Under 40 cm⁻¹ the fit can be off by tens of cm⁻¹, and can hide a weak instability. A mode can be low because its atoms are heavy, so these shares needn't show which atom is held most loosely.", "A separate calculation of its harmonic spectrum, by frozen waves, found no imaginary mode at its own wavevectors.", "The remaining notes are on the crystal's structure and ground state.", "The ground state's band edges weren't searched for again with spin–orbit coupling, so its gap with that may be too wide."]}, "run_times": {"this_property": ["Drawing of randomly displaced supercells: 2 s on 4 vCPUs (AMD EPYC).", "Our DFT code, r²SCAN single point, 58 runs: from 14 s (104 atoms, 3 k-points) to 82 s (130 atoms, 9 k-points) on 16 vCPUs (AMD EPYC), summing to 37 min.", "Our DFT code, r²SCAN DFPT permittivity and Born charges with their ground state (26 atoms, 45 k-points, 96-point k-mesh for the field's response in a reduced basis): 5.3 min on 16 vCPUs (AMD EPYC).", "phono3py and FourPhonon, phonon Boltzmann transport with three-phonon scattering and randomly sampled four-phonon processes, after a fit of force constants to given forces (26 atoms, 225 three-phonon q-points): 3.4 min on 16 vCPUs (Intel Xeon).", "Together these used 12 vCPU-hours."]}}